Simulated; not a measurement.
{"formula": "Tl2NpPuS4", "space_group": "P2/m", "property": "Mössbauer parameters", "of": {"nucleus": "237Np"}, "method": {"name": "r²SCAN+rVV10", "program": "dft", "known_error": "In our tests its isomer shifts missed 6 measured ones by 6 mm/s on average, of a range of 92."}, "notes": ["The parameters are for atoms at rest. They are calculated with harder PAW data than usual. Velocities are for the γ ray of 59.54 keV. The coupling is eQVzz, for the ground level's tabulated quadrupole moment Q of +3886 mb (Stone, IAEA, INDC(NDS)-0833, 2021).", "The isomer shift is against NpAl₂, from the density at the nucleus by a straight line that is fitted to the measured shifts of 6 sites. So few sites, of which only one is in a metal, make the known error itself unsure. The one of Np(VI) was missed by 16 mm/s when it was left out of the fit. We haven't compared this nucleus's calculated couplings with measured ones.", "Spin–orbit coupling is left out, which can move the gradients at and beside Tl, Np and Pu. In our tests it moved some heavy elements' by next to nothing, and Bi's in Bi₂Se₃ by over half.", "The gradients are those of the magnetic state, whose order, uneven filling of the orbitals or slight distortion can give a site a gradient or an asymmetry that the structure's symmetry forbids.", "The remaining notes are on the crystal's structure and ground state.", "A partly filled 5f shell has several states in r²SCAN, and a calculation can end in one that is up to 0.1 eV per atom above the lowest, with another gap and another ranking of the magnetic orders.", "The ground state's moments on neptunium and plutonium are the spins alone, without the orbital moments that spin–orbit coupling brings. The real moments on neptunium and plutonium, and their order, may be quite different, or they may vanish.", "r²SCAN puts the filled 5f levels of neptunium and plutonium too high and the empty ones too low, so the real gap may be much wider than r²SCAN's.", "The ground state's two gaps alone don't show whether spin–orbit coupling has inverted the bands.", "With spin–orbit coupling a gap in r²SCAN+rVV10 is usually too narrow, unless the bands are inverted, so it needn't be nearer the real one than the gap without.", "r²SCAN+rVV10 can choose the wrong magnetic order, or give one to a crystal that really has none."], "caution": "The crystal's structure or ground state is in some doubt; see the notes after the results.", "values": {"sites": {"Np": {"isomer_shift_mm_per_s": 19, "quadrupole_coupling_mm_per_s": null}}}, "structure": {"cell": {"a": 7.09, "b": 4.128, "c": 7.763, "beta": 107.96}, "sites": [["Tl", "1a", 0, 0, 0], ["Tl", "1e", 0.5, 0.5, 0], ["Np", "1f", 0, 0.5, 0.5], ["Pu", "1g", 0.5, 0, 0.5], ["S", "2m", 0.2349, 0, 0.7027], ["S", "2n", 0.2656, 0.5, 0.298]], "relaxed_in": "r²SCAN+rVV10", "starting_structure": "a calculated one from the Alexandria database"}, "ground_state": {"method": "r²SCAN+rVV10", "program": "dft", "energy_above_hull_meV_per_atom": 0, "magnetic_order": "antiferromagnetic", "kind_of_order_is_decided_in_this_method": false}, "notes_on_the_results": {"notes": ["At Np the calculation gives a quadrupole coupling eQVzz of +21.35 mm/s, from Vzz = +10.9 at 60° to its shortest bond (to S) and η = 0.83, with Vzz in 10²¹ V/m².", "No quadrupole coupling is given as a value, since the f shell may be partly filled, and this calculation can't be relied on for which of its orbitals are filled.", "No hyperfine field is given, since at Np it usually comes mostly from the 5f electrons' orbital moment, which needs spin–orbit coupling.", "The remaining notes are on the crystal's structure and ground state.", "The magnetic order is undecided, since the lowest states are too close to rank with confidence."]}, "run_times": {"this_property": ["r²SCAN+rVV10 single point with electric field gradients, with its SCF unconverged (16 atoms, 100 k-points, spin-polarised, 800 eV cutoff): 25 min on 16 vCPUs (Intel Xeon).", "r²SCAN+rVV10 single point with electric field gradients (16 atoms, 100 k-points, spin-polarised, 800 eV cutoff): 20 min on 32 vCPUs (Intel Xeon).", "Together these used 17 vCPU-hours."]}}